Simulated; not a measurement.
{"formula": "Na4GaRh3S8", "space_group": "R-3m", "property": "effective masses", "method": {"name": "r²SCAN without spin–orbit coupling or phonons, as the bare bands' conductivity masses, averaged over each edge's carriers at 300 K", "program": "The DFT code and BoltzTraP2 26.3.1", "known_error": "We have no test on the edges of a gap that may lie between d levels, whose masses depend strongly on the functional."}, "notes": ["A carrier's mass is the harmonic mean over directions.", "The distance to the next band is the least at one k-point, among the states within 0.1 eV of the edge.", "Spin–orbit coupling splits a degenerate valence top, and can make the holes' density-of-states mass lighter.", "The calculated cell is nearly 4 copies of a smaller one. That folds the bands, so the next band can be the same one, brought from another wavevector.", "The remaining notes are on the crystal's structure and ground state.", "The gap in r²SCAN is typically 20 to 30% too narrow, by our tests."], "values": {"electron_mass_mₑ": 0.51, "electron_masses_by_direction_mₑ": {"in the ab plane": 0.41, "along c": 0.9}, "electron_density_of_states_mass_mₑ": 1.1, "effective_density_of_conduction_states_at_300_K_per_cm3": 3e+19, "distance_to_the_next_conduction_band_eV": 0.09, "hole_mass_mₑ": 1.6, "hole_masses_by_direction_mₑ": {"in the ab plane": 1.4, "along c": 2.5}, "hole_density_of_states_mass_mₑ": 3.8, "effective_density_of_valence_states_at_300_K_per_cm3": 1.8e+20, "distance_to_the_next_valence_band_eV": 0.0}, "structure": {"cell": {"a": 7.207, "c": 19.038}, "sites": [["Na", "3a", 0, 0, 0], ["Na", "9e", 0.5, 0, 0], ["Ga", "3b", 0, 0, 0.5], ["Rh", "9d", 0.5, 0, 0.5], ["S", "6c", 0, 0, 0.2295], ["S", "18h", 0.1632, 0.8368, 0.1012]], "relaxed_in": "r²SCAN", "starting_structure": "a calculated one from the Alexandria database"}, "ground_state": {"method": "r²SCAN", "program": "dft", "energy_above_hull_meV_per_atom": 23, "magnetic_order": "none"}, "notes_on_the_results": {"notes": ["Two bands meet at the valence top, to within 5 meV."]}, "run_times": {"this_property": ["r²SCAN single point with band energies, 2 runs (16 atoms, 50 k-points): 12 s (bands at 14 k-points) and 18 s (bands at 32 k-points) on 4 vCPUs (Intel Xeon).", "r²SCAN single point with band energies, 4 runs (16 atoms, 50 k-points): from 17 s (bands at 320 k-points) to 23 s (bands at 185 k-points) on 16 vCPUs (Intel Xeon), summing to 82 s.", "BoltzTraP2, band interpolation and Boltzmann transport (16 atoms, 8 bands, 464 irreducible k-points): 16 s on 4 vCPUs (Intel Xeon).", "Together these used 25 vCPU-minutes."]}}